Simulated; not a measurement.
{"title": "Selective deposition: binding and first reactions of pyrrole on bare Mo(110)", "notation": "A star marks what is bound to the surface.", "series": [{"series": "Selective deposition: pyrrole on each surface", "what_changes": "the surface"}, {"series": "Selective deposition: each inhibitor on bare Mo(110)", "what_changes": "the inhibitor"}], "method": {"slab": "The slab was cut from the bulk crystal, with 4 atomic layers. The lowest 2 are held at the bulk's places. For this record DFT relaxed all but the 32 held atoms of the slab's 64 (Mo₆₄), in a periodic cell of 10.89 by 10.89 Å at 109° (1.12 nm²) that is 25 Å high.", "dft": "Plane-wave PAW DFT, with a cutoff of 510 eV (around which the plane waves fade out), a 3×3 mesh of k-points centred on Γ, Gaussian smearing of 0.2 eV and a dipole correction. Each gas is one molecule in a box, at the same cutoff. Structures were converged on r²SCAN+rVV10's own forces, to 0.03 eV/Å unless a doubt says otherwise, by our optimiser, in which a learned potential only chooses the next point. Each energy is then a single point with a search for lower electronic states, magnetic ones included. The values in optB88-vdW, rev-vdW-DF2 and RPBE are such single points on r²SCAN+rVV10's structures, and not those methods' own minima or saddles. RPBE has no dispersion term, so can put a state that dispersion binds, as it does a large adsorbed molecule, far too high.", "search_for_poses": "Poses of the whole molecule were proposed by the learned potential PET-MAD-S 1.6.0 and another learned potential, from 240 starts and by brief heating. DFT relaxed 6 of the lowest. The bound state is the lowest that stayed whole, of those and of the reactions' own starts, and a lower one may exist.", "search_for_reactions": "The sorts of reaction were chosen by rule, from the molecule's groups and the face's sites. Each was searched with the potential PET-MAD (PET-MAD-S 1.6, learned from r²SCAN without spin), with D3(BJ) added, from many docked starts at a few sites of each kind and from the lowest poses, by climbing from half-made bonds and by driving them. DFT followed the likeliest paths of the likeliest sorts, going by their tops and by how firmly their products are held. A product is its own path's, and a lower one may lie at another site. A saddle has a negative curvature in DFT, and was followed down on both sides. No barrier was searched for between the gas, the bound state and a path's own start. A lower path, or another reaction altogether, may exist.", "warnings": "The optimiser's points go through the program's interface for dynamics, which can warn of a trajectory's energy whenever the search jumps to an unrelated structure. A real change of electronic state at a given structure shows against its single point, and is then listed as a doubt.", "states": "All of these are r²SCAN+rVV10's, unless a key names another method. An atom's number is its place in the cell, and a bonded neighbour is any atom within about 1.3 times the sum of the covalent radii, which at a saddle can be a mere contact. Energies count from the surface before the step, with any arriving gas far away. An imaginary wavenumber is from DFT's curvature along a direction that the optimiser's model gave, so its size is a lower limit. Where a molecule has no bound empty level, its LUMO is a state of its box. A d band's centre is taken from 10 eV below the Fermi level to 5 eV above. The dipole is the whole cell's, and is positive where its positive end is on top. Lists of vibrations hold the other atoms still, and so can give a smaller imaginary one. Positions are those of the molecule and the atoms that hold it, with the vacuum along +z."}, "known_errors": ["This method's transition states missed our check against measurements: r²SCAN+rVV10 put 18 of 19, mostly of small molecules on silicon and metals, lower against the gas than experiments do, and was off by 0.38 eV on average (76% of their mean size, or 3.7 decades in a rate at 250 °C), and rev-vdW-DF2 by 0.30 eV (59%). A second check judged r²SCAN+rVV10's mean errors by pass marks that we fixed beforehand. Its measurements are mostly of small molecules, and its desorptions mostly of weakly bound ones, near 200 K. The 55 free-energy barriers to desorption from metals were 22% off, mostly too high, which passes, but is no better than guessing one value for all (rev-vdW-DF2 was 30% off, mostly too low, and misses). Without Au and Ag r²SCAN+rVV10's error is 32%, which would miss. The 31 on bare oxides and graphite were 18% off, which passes (rev-vdW-DF2 was 29% off, and misses). The 20 prefactors of desorption were 1.5 decades off, mostly too high, which only just passes, but is no better than guessing one value for all. The 16 free-energy barriers to a first reaction on metals were 26% off, mostly too low, which misses (rev-vdW-DF2 was 26% off, mostly too low, and misses). The 14 free-energy barriers to a layer's decomposition on metals were 51% off, mostly too high, which misses, and is no better than guessing one value for all (rev-vdW-DF2 was 50% off, and misses). The worst was four times too high, in a perfect layer that left its fragments no free site, and 3 more layers gave no value. The 10 chances that a precursor reacts at a collision were 4.2 decades off, too high in 8, which misses, and is no better than guessing one value for all (rev-vdW-DF2 was 4.0 decades off, too high in 8, and misses). About half of those references are our estimates from the dose that saturates a face, whereas the calculation is for its best site. The 12 chances that H₂ or CH₄ reacts at a collision with a metal were 1.6 decades off, too high in 12, which passes (rev-vdW-DF2 was 1.0 decades off, too high in 10, and passes). The 43 full layers' densities were 27% off, which misses. On metals the outcome was right for 42 of 43 molecules that react on heating, and 18 of 27 that leave whole, which misses. Another 5 of its slowest cases hadn't ended. No rate was checked for a precursor of Mo, Ru or Hf, on a native oxide, or for any precursor on a layer.", "In r²SCAN+rVV10, 39 bound states moved by 0.02 eV on average (1% of the binding), and by 0.2 eV at most. The tops of 34 fastest reactions moved by 0.11 eV (11% of the barrier): four were lower by 0.1 to 0.5 eV, and three were higher, the worst by 0.8 and 1.2 eV. Once a slower reaction's top fell by 0.5 eV, which made it the fastest. Both searches share their potentials and their rules for sites, so they can miss the same path.", "Outside the rates, energies are electronic ones, extrapolated to no smearing, with no zero-point, thermal or entropy terms and no spin–orbit coupling. They hold for this slab and coverage, and the slab's size wasn't varied for this case.", "The face is one ideal slab, without steps, defects or impurities other than any that its description names, and it carries one such molecule in each cell.", "These are calculated steps on ideal slabs, and no forecast of whether or where a film grows, even where the methods agree. A rule that we built on such steps called 22 of 50 published cases of selective deposition rightly (44%), where always saying “no selectivity” gets 25."], "binding": {"value": {"quantity": "adsorption energy, which is negative where it binds. With its sign turned it's the barrier to desorption, if none lies in the way of adsorption", "eV": {"r²SCAN+rVV10": -2.5, "optB88-vdW": -2.12, "rev-vdW-DF2": -2.25, "RPBE": -0.87}, "agreement": "The slab's 3 methods with dispersion agree on the sign, and span 0.38 eV, or 15% of r²SCAN+rVV10's value. RPBE, without dispersion, has the same sign as r²SCAN+rVV10."}, "relaxed_poses_above_the_lowest_in_r²SCAN+rVV10_eV": "0.00, 0.01, 0.11, 0.17, 0.81, 0.83. These are the relaxations' own energies, before any search for a lower magnetic state.", "held_by": "6 bonds between its C and the face's Mo and 1 bond between its N and the face's Mo", "shortest_distances_Å": {"its C to the face's Mo": 2.2, "its N to the face's Mo": 2.2}, "its_most_stretched_bond": "C–C, by 8%", "states": {"the surface alone": {"bonded_neighbours_Å": {"Mo56": "10 Mo at 2.65 to 3.14", "Mo57": "10 Mo at 2.65 to 3.14"}, "bader_charges_e": {"Mo56": -0.07, "Mo57": -0.07}, "work_function_eV": 4.74, "d_band_centres_from_the_fermi_level_eV": {"Mo56": -0.34, "Mo57": -0.34}, "dipole_e_Å": 0.08}, "the free molecule": {"bonded_neighbours_Å": {"C67": "H72 1.08, N68 1.37, C66 1.37", "N68": "H73 1.00, C67 1.37, C69 1.37", "C69": "H74 1.08, N68 1.37, C65 1.37"}, "bader_charges_e": {"C67": 0.39, "N68": -1.3, "C69": 0.39}, "homo_lumo_gap_eV": {"r²SCAN+rVV10": 5.07}}, "the bound molecule": {"bonded_neighbours_Å": {"Mo56": "C69 2.20, C65 2.39, 10 Mo at 2.67 to 3.22", "Mo57": "C67 2.20, C66 2.39, 10 Mo at 2.67 to 3.22", "C67": "H72 1.09, N68 1.47, C66 1.48, Mo57 2.20", "N68": "H73 1.02, C69 1.47, C67 1.47, Mo53 2.20", "C69": "H74 1.09, N68 1.47, C65 1.48, Mo56 2.20"}, "bader_charges_e": {"Mo56": 0.27, "Mo57": 0.27, "C67": 0.05, "N68": -1.13, "C69": 0.05, "sum over the atoms from the gas": -1.02}, "work_function_eV": 3.79, "dipole_e_Å": 0.65}}, "vibrations": {"method": "r²SCAN+rVV10, harmonic, with imaginary wavenumbers written as negative", "moving_atoms": "C4H5N", "zero_point_energy_less_the_reactants_eV": -0.04, "wavenumbers_per_cm": [3462, 3141, 3131, 3123, 3120, 1358, 1322, 1264, 1242, 1204, 1064, 1034, 942, 932, 925, 904, 896, 827, 780, 761, 745, 720, 539, 479, 395, 371, 303, 170, 134, 129]}, "positions_Å": "Mo53 -4.59 5.17 12.72; Mo56 -3.64 2.53 12.59; Mo57 -1.78 5.16 12.59; Mo60 -0.98 2.62 12.75; C65 -2.50 2.79 14.67; C66 -1.65 4.00 14.67; C67 -2.54 5.18 14.65; N68 -3.93 4.71 14.77; C69 -3.91 3.25 14.65; H70 -2.23 1.93 15.27; H71 -0.75 4.03 15.27; H72 -2.31 6.02 15.29; H73 -4.43 5.06 15.58; H74 -4.63 2.75 15.29"}, "reactions": [{"sort": "scission of one of its C–H bonds", "equation": "pyrrole → C₄H₄N* + H*, by C–H scission", "reacting_bonds": {"where_the_path's_search_began": "at a C bonded to one C, one H and one N, over one Mo atom", "bonds_to_break": ["C69–H74"], "pairs_that_the_search_drew_together": ["H74–Mo56", "C69–Mo56"]}, "outcome": "One saddle was found on the path.", "values": [{"quantity": "barrier, from the bound molecule to the highest saddle", "eV": {"r²SCAN+rVV10": 0.87, "optB88-vdW": 0.89, "rev-vdW-DF2": 0.84, "RPBE": 0.89}, "agreement": "The slab's 3 methods with dispersion span 0.05 eV, or 6% of r²SCAN+rVV10's value."}, {"quantity": "energy of the highest saddle, from the reactants apart", "eV": {"r²SCAN+rVV10": -1.63, "optB88-vdW": -1.23, "rev-vdW-DF2": -1.42, "RPBE": 0.02}, "agreement": "The slab's 3 methods with dispersion agree on the sign, and span 0.40 eV, or 25% of r²SCAN+rVV10's value."}, {"quantity": "reaction energy with all the products on the surface, from the reactants apart", "eV": {"r²SCAN+rVV10": -2.74, "optB88-vdW": -2.29, "rev-vdW-DF2": -2.44, "RPBE": -1.0}, "agreement": "The slab's 3 methods with dispersion agree on the sign, and span 0.45 eV, or 16% of r²SCAN+rVV10's value. RPBE, without dispersion, has the same sign as r²SCAN+rVV10."}], "states": [{"state": "the path's start", "is": "a minimum", "energy_eV": -2.48, "lengths_Å": {"C69–H74": 1.1, "H74–Mo56": 2.34, "C69–Mo56": 2.39}, "bonded_neighbours_Å": {"Mo56": "C69 2.39, 10 Mo at 2.63 to 3.18", "C69": "H74 1.10, C65 1.46, N68 1.48, Mo56 2.39, Mo53 2.41", "H74": "C69 1.10"}, "bader_charges_e": {"Mo56": 0.12, "C69": -0.06, "H74": 0.05, "sum over the atoms from the gas": -0.88}, "work_function_eV": 3.76, "dipole_e_Å": 0.67, "other_bonds_since_the_reactants": "Mo49–C66, Mo49–C67, Mo52–N68, Mo53–C65, Mo53–C66 and Mo53–C69 formed"}, {"state": "the saddle", "is": "a saddle", "energy_eV": -1.63, "lengths_Å": {"C69–H74": 1.57, "H74–Mo56": 1.83, "C69–Mo56": 2.13}, "imaginary_wavenumber_per_cm": 1189, "bonded_neighbours_Å": {"Mo56": "H74 1.83, C69 2.13, 10 Mo at 2.60 to 3.21", "C69": "C65 1.45, N68 1.49, Mo56 2.13, Mo53 2.35, Mo52 2.69", "H74": "Mo56 1.83"}, "bader_charges_e": {"Mo56": 0.28, "C69": -0.17, "H74": -0.11, "sum over the atoms from the gas": -1.09}, "work_function_eV": 3.88, "dipole_e_Å": 0.59, "other_bonds_since_the_reactants": "Mo49–C66, Mo49–C67, Mo52–N68, Mo52–C69, Mo53–C65, Mo53–C66 and Mo53–C69 formed"}, {"state": "the path's end", "is": "a minimum", "energy_eV": -2.74, "lengths_Å": {"C69–H74": 2.63, "H74–Mo56": 2.01, "C69–Mo56": 2.13}, "bonded_neighbours_Å": {"Mo56": "H74 2.01, C69 2.13, 10 Mo at 2.65 to 3.25", "C69": "C65 1.45, N68 1.49, Mo56 2.13, Mo53 2.41, Mo52 2.55", "H74": "Mo60 1.91, Mo56 2.01, Mo57 2.04"}, "bader_charges_e": {"Mo56": 0.46, "C69": -0.23, "H74": -0.48, "sum over the atoms from the gas": -1.52}, "work_function_eV": 3.98, "dipole_e_Å": 0.53, "other_bonds_since_the_reactants": "Mo49–C66, Mo49–C67, Mo52–N68, Mo52–C69, Mo53–C65, Mo53–C66, Mo53–C69, Mo57–H74 and 1 more formed"}], "vibrations_at_its_top": {"method": "r²SCAN+rVV10, harmonic, with imaginary wavenumbers written as negative", "moving_atoms": "C4H5MoN", "zero_point_energy_less_the_reactants_eV": -0.22, "wavenumbers_per_cm": [3458, 3199, 3181, 3145, 1585, 1350, 1311, 1277, 1220, 1103, 1045, 999, 936, 924, 858, 832, 801, 758, 747, 630, 596, 541, 502, 416, 364, 258, 206, 188, 148, 145, 128, 104, -1193]}, "positions_Å": {"the saddle": "Mo49 3.62 5.15 12.74; Mo52 4.52 2.58 12.63; Mo53 6.34 5.16 12.63; Mo56 7.36 2.53 12.66; C65 6.51 4.86 14.81; C66 5.16 5.35 14.91; C67 4.23 4.24 14.80; N68 5.05 3.03 14.66; C69 6.42 3.51 14.30; H70 7.38 5.33 15.24; H71 4.89 6.29 15.36; H72 3.36 4.16 15.44; H73 5.01 2.37 15.44; H74 7.86 2.90 14.38", "the path's end": "Mo49 3.60 5.17 12.73; Mo52 4.52 2.56 12.62; Mo53 6.29 5.15 12.63; Mo56 7.32 2.51 12.74; Mo57 9.09 5.16 12.59; Mo60 9.99 2.55 12.60; C65 6.39 4.79 14.80; C66 5.09 5.37 14.95; C67 4.09 4.34 14.83; N68 4.82 3.08 14.66; C69 6.22 3.43 14.32; H70 7.31 5.21 15.20; H71 4.89 6.34 15.39; H72 3.20 4.31 15.45; H73 4.72 2.40 15.41; H74 8.78 3.50 13.72"}}, {"sort": "scission of its N–H bond", "equation": "pyrrole → NC₄H₄* + H*, by N–H scission", "reacting_bonds": {"where_the_path's_search_began": "with the molecule's H brought to a Mo atom bonded to ten Mo, and its N to a Mo atom bonded to ten Mo", "bonds_to_break": ["N68–H73"], "pairs_that_the_search_drew_together": ["H73–Mo52", "N68–Mo49"]}, "outcome": "One saddle was found on the path. The product has a lower form, which a learned potential found and DFT relaxed, and the way to it wasn't calculated. The reaction energy is that form's.", "values": [{"quantity": "barrier, from the bound molecule to the highest saddle", "eV": {"r²SCAN+rVV10": 0.92, "optB88-vdW": 0.97, "rev-vdW-DF2": 0.9, "RPBE": 0.91}, "agreement": "The slab's 3 methods with dispersion span 0.07 eV, or 8% of r²SCAN+rVV10's value."}, {"quantity": "energy of the highest saddle, from the reactants apart", "eV": {"r²SCAN+rVV10": -1.58, "optB88-vdW": -1.15, "rev-vdW-DF2": -1.35, "RPBE": 0.04}, "agreement": "The slab's 3 methods with dispersion agree on the sign, and span 0.43 eV, or 27% of r²SCAN+rVV10's value. RPBE, without dispersion, has the opposite sign to r²SCAN+rVV10."}, {"quantity": "reaction energy with all the products on the surface, from the reactants apart", "eV": {"r²SCAN+rVV10": -2.99, "optB88-vdW": -2.52, "rev-vdW-DF2": -2.65, "RPBE": -1.28}, "agreement": "The slab's 3 methods with dispersion agree on the sign, and span 0.47 eV, or 16% of r²SCAN+rVV10's value. RPBE, without dispersion, has the same sign as r²SCAN+rVV10."}], "notes": ["In the potential, 1 of the 45 paths that were found reached the product with no saddle."], "states": [{"state": "the saddle", "is": "a saddle", "energy_eV": -1.58, "lengths_Å": {"N68–H73": 1.39, "H73–Mo52": 1.88, "N68–Mo49": 3.48}, "imaginary_wavenumber_per_cm": 1432, "bonded_neighbours_Å": {"Mo49": "C66 2.41, C67 2.52, 10 Mo at 2.71 to 3.17", "Mo52": "H73 1.88, N68 2.20, C67 2.50, C69 2.64, 10 Mo at 2.71 to 3.14", "N68": "C67 1.40, C69 1.43, Mo52 2.20", "H73": "Mo52 1.88"}, "bader_charges_e": {"Mo49": 0.18, "Mo52": 0.3, "N68": -1.08, "H73": 0.03, "sum over the atoms from the gas": -1.03}, "work_function_eV": 4.17, "dipole_e_Å": 0.42, "other_bonds_since_the_reactants": "Mo49–C66, Mo49–C67, Mo52–C67, Mo52–C69, Mo53–C65, Mo53–C66, Mo53–C69 and Mo56–C69 formed"}, {"state": "the settled product", "bonded_neighbours_Å": {"Mo49": "C67 2.48, C66 2.51, 10 Mo at 2.68 to 3.17", "Mo52": "N68 2.08, C67 2.57, C69 2.62, 10 Mo at 2.71 to 3.16", "N68": "C67 1.40, C69 1.41, Mo52 2.08", "H73": "Mo50 1.92, Mo62 2.03, Mo51 2.04"}, "bader_charges_e": {"Mo49": 0.16, "Mo52": 0.38, "N68": -1.12, "H73": -0.5}, "work_function_eV": 4.23, "dipole_e_Å": 0.37}]}], "rates": {"about": "Rates are by transition-state theory, from each named method's energies on r²SCAN+rVV10's structures, with a value for each temperature. The spread is the range of the methods' logarithms. rev-vdW-DF2 and optB88-vdW are close kin, so their agreement shows little. Gases are ideal, with their translation, rigid rotation, symmetry number and spin. Calculated vibrations are r²SCAN+rVV10's harmonic ones, of the whole molecule and of the surface's light atoms that it engages. A small imaginary one counts as real, and any under 50 cm⁻¹ is raised to that. Estimated vibrations come from a rule of ours, which turns a gas's rigid motions into soft vibrations and is fitted to calculated ones, so their prefactors are only typical ones. On 919 calculated states, most of them outside that fit, it misses the free energy's thermal part by 12% on average (about 13-fold in a rate at 280 °C), and by far more with bulky ligands, so it's shifted to match a like calculated state where there is one. Every site is taken to cover 0.2 nm², to match the calculated one, to ignore its neighbours and to trap each molecule that strikes it while it's empty. Desorption follows from that by detailed balance. “At once” marks a constant over kT/h, about 10¹³ s⁻¹, where this theory fails and no spread is given. A reaction's rate is how fast an unreacted site is converted for good, if that were its only reaction. A product can fall back until its by-product leaves, or until a further step uses it up, which is assumed to take a second. Only the time that a site spends unreacted is counted, so a rate can exceed that step's. An H atom that splits off an arriving molecule on a metal is assumed not to return. The rate includes the wait for a molecule, so it can't exceed the collisions, and methods that all reach that limit may still differ on the barrier. Tunnelling, other conformers and a weakly bound molecule's free gliding are left out, so the spread isn't the whole error. These are single steps on an ideal face, and not rates of growth.", "celsius": [150, 250, 350, 450], "gas_pressure_Pa": 10, "log10_collisions_with_a_site_per_second": [4.5, 4.4, 4.4, 4.4], "the_whole_molecule": {"vibrations": "calculated", "entropy_of_adsorption_J_per_mol_K_at_250_C_and_1_bar": -196, "desorption": {"log10_prefactor_per_second_at_250_C": 18.5, "arrhenius_activation_energy_eV_at_250_C": {"r²SCAN+rVV10": 2.49, "rev-vdW-DF2": 2.25, "optB88-vdW": 2.11}, "log10_rate_constant_per_second": {"r²SCAN+rVV10": [-11.2, -5.5, -1.7, 1.1], "rev-vdW-DF2": [-8.3, -3.2, 0.3, 2.7], "optB88-vdW": [-6.7, -1.9, 1.4, 3.7], "spread": [4.5, 3.6, 3.1, 2.6]}}, "log10_share_of_sites_taken_if_it_did_not_react": {"r²SCAN+rVV10": [0.0, 0.0, 0.0, 0.0], "rev-vdW-DF2": [0.0, 0.0, 0.0, 0.0], "optB88-vdW": [0.0, 0.0, 0.0, -0.1], "spread": [0.0, 0.0, 0.0, 0.1]}}, "reactions": [{"equation": "pyrrole → C₄H₄N* + H*, by C–H scission", "note": "By r²SCAN+rVV10 at 250 °C its H could return within a second, so its rate holds only if that H is carried off.", "vibrations": "calculated", "over_its_transition_state_from_the_bound_molecule": {"log10_prefactor_per_second_at_250_C": 13.6, "arrhenius_activation_energy_eV_at_250_C": {"r²SCAN+rVV10": 0.74, "rev-vdW-DF2": 0.71, "optB88-vdW": 0.76}, "log10_rate_constant_per_second": {"r²SCAN+rVV10": [4.8, 6.5, 7.6, 8.5], "rev-vdW-DF2": [5.2, 6.8, 7.9, 8.7], "optB88-vdW": [4.6, 6.3, 7.5, 8.3], "spread": [0.6, 0.5, 0.4, 0.4]}}, "log10_reverse_rate_constant_per_second": {"r²SCAN+rVV10": [0.4, 2.9, 4.6, 5.8], "rev-vdW-DF2": [1.5, 3.8, 5.3, 6.5], "optB88-vdW": [1.1, 3.5, 5.1, 6.3], "spread": [1.1, 0.9, 0.7, 0.7]}, "log10_chance_that_a_colliding_molecule_reacts_before_it_leaves": {"r²SCAN+rVV10": [0.0, 0.0, 0.0, 0.0], "rev-vdW-DF2": [0.0, 0.0, 0.0, 0.0], "optB88-vdW": [0.0, 0.0, 0.0, 0.0], "spread": [0.0, 0.0, 0.0, 0.0]}, "log10_rate_per_site_per_second_if_it_were_the_only_reaction": {"r²SCAN+rVV10": [4.3, 4.4, 4.4, 4.4], "rev-vdW-DF2": [4.4, 4.4, 4.4, 4.4], "optB88-vdW": [4.2, 4.4, 4.4, 4.4], "spread": [0.2, 0.0, 0.0, 0.0]}}, {"equation": "pyrrole → NC₄H₄* + H*, by N–H scission", "vibrations": "calculated and estimated", "over_its_transition_state_from_the_bound_molecule": {"log10_prefactor_per_second_at_250_C": 13.6, "log10_rate_constant_per_second": {"r²SCAN+rVV10": [4.7, 6.4, 7.5, 8.4], "rev-vdW-DF2": [4.8, 6.5, 7.6, 8.5], "optB88-vdW": [4.0, 5.9, 7.1, 8.0], "spread": [0.8, 0.6, 0.5, 0.5]}}, "log10_rate_per_site_per_second_if_it_were_the_only_reaction": {"r²SCAN+rVV10": [4.3, 4.4, 4.4, 4.4], "rev-vdW-DF2": [4.3, 4.4, 4.4, 4.4], "optB88-vdW": [3.9, 4.4, 4.4, 4.4], "spread": [0.4, 0.0, 0.0, 0.0]}}]}, "run_times": ["placing of the adsorbate's starts, by geometry alone: 3 s on 4 vCPUs (Intel Xeon).", "relaxations with a learned potential, and not DFT, 2 runs (74 atoms): 1 to 25 s each on one shared H100.", "anneals by molecular dynamics, and relaxations with a learned potential, and not DFT, 3 runs (74 atoms): 16 to 67 s each on one shared H100.", "search for poses with the learned potential PET-MAD-S 1.6.0 and D3 (74 atoms): 543 s on 16 vCPUs (AMD EPYC).", "r²SCAN+rVV10 relaxation, with the learned potential PET-MAD choosing the steps, 9 runs (64 to 74 atoms): 94 to 247 s each on 16 vCPUs (AMD EPYC, Intel Xeon).", "r²SCAN+rVV10 single point, with a search for lower electronic states, 10 runs (64 to 74 atoms): 466 to 1,768 s each on 16 vCPUs (AMD EPYC, Intel Xeon).", "r²SCAN+rVV10 relaxation of a molecule in the DFT code, with the learned potential PET-MAD choosing the steps (10 atoms): 22 s on 8 vCPUs (AMD EPYC).", "r²SCAN+rVV10 single point of a molecule in the DFT code, with a search for lower electronic states (10 atoms): 21 s on 8 vCPUs (AMD EPYC).", "search for the step's paths with the learned potential PET-MAD and D3(BJ), 2 runs (74 atoms): 656 to 1,458 s each on 16 vCPUs (AMD EPYC).", "r²SCAN+rVV10 search for saddles and their ends in the DFT code, with the learned potential PET-MAD choosing the steps, 2 runs (74 atoms): 2,322 to 4,060 s each on 16 vCPUs (AMD EPYC).", "rev-vdW-DF2 single point, with a search for lower electronic states, 3 runs (64 to 74 atoms): 312 to 415 s each on 16 vCPUs (AMD EPYC).", "optB88-vdW single point, with a search for lower electronic states, 3 runs (64 to 74 atoms): 311 to 418 s each on 16 vCPUs (AMD EPYC).", "RPBE single point, with a search for lower electronic states, 3 runs (64 to 74 atoms): 342 to 358 s each on 16 vCPUs (AMD EPYC).", "rev-vdW-DF2 single point of a molecule in the DFT code, with a search for lower electronic states (10 atoms): 21 s on 8 vCPUs (AMD EPYC).", "optB88-vdW single point of a molecule in the DFT code, with a search for lower electronic states (10 atoms): 20 s on 8 vCPUs (AMD EPYC).", "RPBE single point of a molecule in the DFT code, with a search for lower electronic states (10 atoms): 12 s on 8 vCPUs (AMD EPYC).", "rev-vdW-DF2 single points on 3 structures in the DFT code, with a search for lower electronic states, 2 runs (74 atoms): 1,186 to 1,238 s each on 16 vCPUs (AMD EPYC).", "optB88-vdW single points on 3 structures in the DFT code, with a search for lower electronic states, 2 runs (74 atoms): 1,079 to 1,177 s each on 16 vCPUs (AMD EPYC).", "RPBE single points on 3 structures in the DFT code, with a search for lower electronic states, 2 runs (74 atoms): 1,057 to 1,197 s each on 16 vCPUs (AMD EPYC).", "r²SCAN+rVV10 force constants by finite differences in the DFT code, 6 runs (64 to 74 atoms): 318 to 4,182 s each on 16 vCPUs (AMD EPYC).", "r²SCAN+rVV10 force constants by finite differences in the DFT code (10 atoms): 283 s on 8 vCPUs (AMD EPYC)."]}